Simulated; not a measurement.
{"formula": "Mn2Si(P2O7)2", "space_group": "C2/c", "property": "band gap", "method": {"name": "HSE06, without phonons or spin–orbit coupling", "program": "dft", "known_error": "We have no test on such salts of divalent manganese, and in our tests on ten ionic halides without moments, to which it gave 4 to 6 eV, HSE06 was 1.1 to 2.6 eV narrower than the measured band gap."}, "notes": ["Excitations within a partly filled d shell can absorb light far below this gap.", "Coordinates of k are in the reciprocal axes of the conventional cell.", "The remaining notes are on the crystal's structure and ground state.", "r²SCAN+U can choose the wrong magnetic order, or give one to a crystal that really has none."], "values": {"band_gap_eV": 5.46, "gap_type": "indirect", "valence_top_at": "zone-boundary point k = (0.5, 0.5, 0)", "conduction_bottom_at": "Γ", "least_direct_gap_eV": 5.58, "least_direct_gap_at": "Γ", "sizes_of_the_largest_moments_within_atomic_spheres_μB": {"Mn": 4.22}}, "structure": {"cell": {"a": 17.14, "b": 5.072, "c": 12.411, "beta": 103.35}, "sites": [["Mn", "8f", 0.2461, 0.1544, 0.1313], ["Si", "4e", 0, 0.8511, 0.25], ["P", "8f", 0.1218, 0.3583, 0.6324], ["P", "8f", 0.1338, 0.169, 0.4147], ["O", "8f", 0.0433, 0.3363, 0.6765], ["O", "8f", 0.0636, 0.037, 0.3296], ["O", "8f", 0.0914, 0.2156, 0.5153], ["O", "8f", 0.1393, 0.3591, 0.1177], ["O", "8f", 0.153, 0.426, 0.3697], ["O", "8f", 0.1891, 0.1942, 0.7014], ["O", "8f", 0.2015, 0.0238, 0.9529]], "relaxed_in": "r²SCAN+U (U = 1.7 eV on Mn)", "starting_structure": "a measured one from the Crystallography Open Database"}, "ground_state": {"method": "r²SCAN+U", "program": "dft", "energy_above_hull_meV_per_atom": 0, "band_gap_eV": 4.4, "magnetic_order": "antiferromagnetic"}, "run_times": {"this_property": ["HSE06 single point with band energies (42 atoms, 15 k-points, bands at 2 k-points, spin-polarised): 85 s on 16 vCPUs (AMD EPYC)."]}}